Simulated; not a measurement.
{"formula": "IBr", "space_group": "Cmcm", "property": "refractive index and optical absorption", "method": {"name": "r²SCAN+rVV10 by independent particles, moved to HSE06's gap, without excitons, local fields, phonons or spin–orbit coupling", "program": "dft", "known_error": "In our tests on 54 crystals with direct gaps over 1.2 eV, it missed the refractive index measured below the gap by 3% on average, while Abbe numbers were about a quarter too high, and absorption near the edge was often only half the measured."}, "notes": ["Local fields would lower the index and the absorption most for light polarised perpendicular to its chains. If p, d or f levels of I form a band edge, spin–orbit coupling mixes them, which can brighten a weak or forbidden transition, though not one that parity forbids, and can shrink the spread between polarisations.", "The onsets share the error of HSE06's gap. In our tests on 150 semiconductors to which it gave 1 to 4 eV, HSE06 missed the measured gap by 0.3 eV on average, and was up to about 1 eV too narrow in ionic ones.", "Coordinates of k are in the reciprocal axes of the conventional cell.", "The remaining notes are on the crystal's structure and ground state.", "The gap of a halide in r²SCAN+rVV10 is typically 25 to 35% too narrow, by our tests."], "caution": "Some of these results are doubtful; see the notes after them.", "values": {"refractive_index_at_long_wavelengths": 2.54, "electronic_permittivity": 6.44, "refractive_index_at_589_nm": 2.91, "refractive_index_at_589_nm_by_polarisation": {"along a": 1.89, "along b": 2.89, "along c": 3.67}, "birefringence_at_long_wavelengths": 1.306, "birefringence_at_589_nm": 1.776, "abbe_number": null, "onset_of_direct_absorption_at_1_per_μm_eV": 2.5, "onset_above_band_gap_eV": 0.22, "onset_of_direct_absorption_at_10_per_μm_eV": 2.94, "direct_absorption_at_589_nm_per_μm": 0, "efficiency_of_an_ideal_solar_cell_0.5_μm_thick_by_direct_absorption_percent": 11.2}, "structure": {"cell": {"a": 6.885, "b": 4.889, "c": 8.668}, "sites": [["I", "4a", 0, 0, 0], ["Br", "4c", 0, 0.3367, 0.25]], "relaxed_in": "r²SCAN+rVV10", "starting_structure": "a calculated one from the Alexandria database"}, "ground_state": {"method": "r²SCAN+rVV10", "program": "dft", "energy_above_hull_meV_per_atom": 0, "magnetic_order": "none"}, "notes_on_the_results": {"notes": ["Every transition is moved up by 0.74 eV, which makes the least direct gap 2.45 eV, as in HSE06. The band gap in HSE06 is 2.28 eV, and without phonons nothing is absorbed between the two.", "The transition across r²SCAN+rVV10's least direct gap, at a point near k = (1, 0.13, 0), is weak: its Kane energy 2|p|²/m is 0.02 eV, as a mean over polarisations (0.05 along a, 0.00 along b and 0.00 along c). The first transition at that point whose mean Kane energy is 1 eV or more lies 1.37 eV higher.", "Some polarisation reaches 1 per μm at 2.45 eV, and at 2.77 eV all of them do, a spread of 0.32 eV. By axis, it is first reached at 2.45 eV along a, 2.52 eV along b and 2.77 eV along c.", "Up to 9 eV, the mean ε₂, smoothed by 0.1 eV, has peaks of 14 at 3.2 eV and 11 at 4.6 eV.", "The mean index rises by 0.5315 from 656 to 486 nm, for an Abbe number of 3.6, which doesn't count, since the crystal absorbs at or near those wavelengths.", "Sunlight (AM1.5G) offers 9.3 mA/cm² above the band gap of 2.28 eV, of which a film 500 nm thick on a mirror, with no reflection at its front, absorbs 6.2 by direct transitions. With only the radiative loss of a perfect absorber with that gap, a film's efficiency would be 11.2%.", "Spin–orbit coupling, which is left out, narrows the least direct gap by 0.10 eV, and may move the onsets by as much."]}, "run_times": {"this_property": ["HSE06 single point with band energies (4 atoms, 72 k-points, bands at 7 k-points): 11 s on 16 vCPUs (AMD EPYC).", "r²SCAN+rVV10 single point with independent-particle optics (4 atoms, 144 k-points, 72-point k-mesh for the optics, 50 bands, k·p interpolation between the k-points): 18 s on 4 vCPUs (AMD EPYC).", "r²SCAN+rVV10 single point with independent-particle optics (4 atoms, 144 k-points, 1 k-point for the optics, 10 empty bands): 7 s on 4 vCPUs (AMD EPYC).", "Together these used 4.6 vCPU-minutes."]}}